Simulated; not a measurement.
{"formula": "Ca3MgTe4", "space_group": "P4/mmm", "property": "lattice thermal conductivity", "of": {"temperature_K": 300}, "method": {"name": "the phonons' Boltzmann equation with three-phonon, four-phonon and isotope scattering, and wave-like tunnelling between branches, on forces from r²SCAN+rVV10", "program": "The DFT code, phono3py 4.13 and FourPhonon 1.3, with our own scripts for the force constants", "known_error": "In our tests near 300 K, some in PBEsol, crystals that were too anharmonic for this method or had imaginary modes came out at 0.3 to 4 times the measured value."}, "notes": ["Ca and Mg are ordered here on sites with like surroundings, over which a real sample may mix them at random. The conductivity is the ordered model's. Scattering by disorder is left out, so the disordered alloy's may be several times lower, above all where it mixes unlike masses.", "An element's sites are numbered in the order in which the structure lists them.", "Wavevectors q are in the reciprocal axes of the conventional cell.", "The values leave out spin–orbit coupling.", "The remaining notes are on the crystal's structure and ground state.", "The gap in r²SCAN+rVV10 is typically 20 to 30% too narrow, by our tests.", "With spin–orbit coupling a gap in r²SCAN+rVV10 is usually too narrow, so it needn't be nearer the real one than the gap without."], "caution": "Some of these results are doubtful; see the notes after them.", "structure": {"cell": {"a": 4.432, "c": 12.46}, "sites": [["Ca", "1a", 0, 0, 0], ["Ca", "2h", 0.5, 0.5, 0.2533], ["Mg", "1b", 0, 0, 0.5], ["Te", "1c", 0.5, 0.5, 0], ["Te", "1d", 0.5, 0.5, 0.5], ["Te", "2g", 0, 0, 0.259]], "relaxed_in": "r²SCAN+rVV10", "starting_structure": "a calculated one from the Alexandria database"}, "values": {"conductivity_W_per_m_K": null}, "ground_state": {"method": "r²SCAN+rVV10", "program": "dft", "energy_above_hull_meV_per_atom": 36, "magnetic_order": "none"}, "notes_on_the_results": {"notes": ["The conductivity isn't settled, since at 300 K the calculated widths of its phonons are on average 25.7% of their frequencies, counting none as over 100%, and we trust this perturbation theory only up to 8%. Without four-phonon scattering, whose calculated rates are unsure once they are so high, the mean width would be 12.8%. The fitted force constants give no imaginary phonon.", "The solution itself came to 1.01 W/(m K), as a mean over directions. That and the figures below may be far off, and count as no values. In our tests, crystals that were too anharmonic mostly came out at 0.4 to 0.9 times their measured conductivities, but CuI at 4 times. The force constants were fitted to the forces in 90 randomly displaced supercells, with Born charges found by perturbation theory with r²SCAN.", "By direction, the solution came to 1.15 W/(m K) in the plane of a and b, and 0.73 along c.", "The heat capacity is 1.31 MJ/(m³ K). In displacements as large as classical thermal motion's, the cubic forces are 21% of the harmonic ones. The strongest bonds set that figure, which says little of a loosely held atom. Over all the modes, most of which carry little heat, the phonons' widths are on average 25.7% of their frequencies, and would be 12.8% without four-phonon scattering. Four-phonon collisions make 44% of the scattering of those that carry the heat.", "Half of the heat is carried by phonons below 73 cm⁻¹, and nine tenths below 180, in a spectrum that reaches 241. Half is carried by free paths of over 4.1 nm, in modes that hold 3.0% of the heat capacity. Half is carried by phonons that are faster than 2.0 km/s, and half by those that live longer than 2.1 ps. These medians follow whichever modes still carry the heat, so more scattering can raise them.", "By frequency, in steps of 25 cm⁻¹ from zero, the shares of the heat are 24, 12, 18, 18, 9, 0, 7, 7 and 4%, with 1% above 225. By branch, counted from the lowest at each wavevector, the first 6 carry 20, 9, 9, 2, 3 and 5%, and the other 18 together 52%.", "These are the 8 modes with the largest shares of the heat on this mesh of 1,445 wavevectors, each with its number of equivalent wavevectors, its frequency, speed and lifetime, and their joint share: branch 1 at q = (1/17, 0, 0), ×4, 10 cm⁻¹, 2.2 km/s, 180 ps, 8.4%; branch 3 at q = (1/17, 0, 1/5), ×8, 29 cm⁻¹, 4.2 km/s, 9.6 ps, 3.2%; branch 2 at q = (1/17, 1/17, 0), ×4, 14 cm⁻¹, 2.1 km/s, 78 ps, 3.0%; branch 1 at q = (2/17, 0, 0), ×4, 19 cm⁻¹, 2.1 km/s, 73 ps, 2.5%; branch 2 at q = (0, 0, 1/5), ×2, 12 cm⁻¹, 2.1 km/s, 75 ps, 2.2%; branch 1 at q = (0, 0, 1/5), ×2, 12 cm⁻¹, 2.1 km/s, 75 ps, 2.2%; branch 1 at q = (2/17, 1/17, 0), ×8, 21 cm⁻¹, 2.0 km/s, 25 ps, 1.4%; branch 1 at q = (3/17, 1/17, 0), ×8, 30 cm⁻¹, 1.9 km/s, 23 ps, 1.1%. The modes nearest Γ also stand for the longer waves that the mesh misses, so their shares, and those of the lowest frequencies, depend on the mesh. The four-phonon rates are sampled at random, so the lifetime and share of a mode that is scattered mostly that way can be far off.", "It would be 121% higher without four-phonon scattering, 2% higher with one isotope of each element, and 1% higher by relaxation times. The rise without four-phonon scattering is more than those collisions' share suggests, partly since it rests on modes with little other scattering, which are sampled coarsely. Tunnelling between modes gives 20% of it, or 0.20 W/(m K), which is left out of the shares of the heat above. Our own correction for the longest sound waves, which phono3py's mesh samples poorly, gives 8% of the conductivity. In grains of 100 nm, whose walls scatter every phonon, it is 0.85 W/(m K), or 84% as much. That includes 0.20 W/(m K) of tunnelling, which was calculated again with the walls' scattering added to the modes' widths. Of the heat in those grains, tunnelling aside, half is carried below 81 cm⁻¹ and nine tenths below 188, and the lowest three branches carry 25%. With tunnelling, the conductivity within such a grain is 0.97 W/(m K) along a, 0.97 along b and 0.62 along c. Tunnelling isn't calculated again for the mean values without four-phonon scattering and with one isotope of each element, but is held at 0.20 W/(m K).", "By the fitted force constants, the lowest optical mode at Γ is 34 cm⁻¹, moving the atoms mostly perpendicular to c, with 95% of its kinetic energy on Mg; and the lowest mode of the waves that double the cell, at Z, is 27 cm⁻¹, moving the atoms mostly perpendicular to c, with 85% of its kinetic energy on Te (48% on Te3 and 37% on Te2) and 14% on Ca (14% on Ca2). Under 40 cm⁻¹ the fit can be off by tens of cm⁻¹, and can hide a weak instability. A mode can be low because its atoms are heavy, so these shares needn't show which atom is held most loosely.", "At 300 K its phonons are strongly damped. Heat then also shifts their frequencies, which is left out, and can change the value by a third or more.", "A separate calculation of its harmonic spectrum, by frozen waves, found no imaginary mode at its own wavevectors."]}, "run_times": {"this_property": ["Drawing of randomly displaced supercells: 1 s on 4 vCPUs (Intel Xeon).", "r²SCAN+rVV10 single point, 94 runs: from 6 s (24 atoms, 12 k-points) to 29 s (40 atoms, 18 k-points) on 16 vCPUs, summing to 20 min.", "r²SCAN DFPT permittivity and Born charges with their ground state (8 atoms, 72 k-points, 200-point k-mesh for the density and further k-points of its own for the field's response): 27 s on 16 vCPUs (AMD EPYC).", "phono3py and FourPhonon, phonon Boltzmann transport with three-phonon scattering and randomly sampled four-phonon processes, after a fit of force constants to given forces (8 atoms, 1,445 three-phonon q-points): 3.6 min on 16 vCPUs (AMD EPYC).", "Together these used 6.5 vCPU-hours."]}}